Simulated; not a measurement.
{"formula": "RhZnAl2", "space_group": "I-4m2", "property": "Bader charges", "method": {"name": "r²SCAN, with Bader's analysis of the density", "program": "our DFT code", "known_error": "In our tests on over 100 crystals, our DFT code's and VASP's mean charges of an element differed by 0.01 e in the median, and by about 0.3 e at most, in perchlorates, where our DFT code's match a calculation with all the electrons."}, "notes": ["Sites are numbered by element in the order of the structure's list, and are given only where an element's atoms differ by 0.05 e or more.", "A Bader charge is not an oxidation state: in a salt it's usually smaller, and in an alloy it also counts how the atoms share the space.", "Our own script averages the atoms' charges, and gives any maximum of the density on a bond between two like atoms of a non-metal or metalloid to those atoms.", "Electrons between the atoms, as in an electride, count as an atom's unless the density has a maximum there."], "structure": {"cell": {"a": 3.752, "c": 7.879}, "sites": [["Rh", "2a", 0, 0, 0], ["Zn", "2c", 0, 0.5, 0.25], ["Al", "2b", 0, 0, 0.5], ["Al", "2d", 0, 0.5, 0.75]], "relaxed_in": "r²SCAN", "starting_structure": "a calculated one from the Alexandria database"}, "values": {"mean_charges_e": {"Rh": -2.45, "Zn": -0.4, "Al": 1.42}, "charges_of_unlike_sites_e": {"Al1": 1.47, "Al2": 1.38}, "mean_basin_volumes_Å3": {"Rh": 24.4, "Zn": 14.5, "Al": 8.3}}, "ground_state": {"method": "r²SCAN", "program": "our DFT code", "energy_above_hull_meV_per_atom": 86, "magnetic_order": "none"}, "run_times": {"this_property": ["Our DFT code, r²SCAN single point with Bader charges (4 atoms, 3,888 k-points): 35 s on 4 vCPUs (Intel Xeon)."]}}